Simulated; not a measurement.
{"formula": "BeO", "space_group": "F-43m", "property": "orbital make-up of the electronic states", "method": {"name": "r²SCAN, with Löwdin's projections of the states", "program": "our DFT code", "known_error": "In our tests on 61 crystals, our DFT code and VASP agreed within 0.05 eV on a centre and 1 point on a share nine times in ten, but another choice of orbitals often changes a share by 10 to 60% of itself, and typically moves a centre by 0.1 eV, or by 0.3 for an early metal's d and 0.7 for a metal's p."}, "notes": ["Our DFT code projects the states on free atoms' orbitals, made orthogonal by Löwdin's method, and our own script averages over energy, so counts and shares are approximate.", "A shell's centre is the mean energy of the middle 80% of its filled states, over all its element's atoms, and its marks are the means around their 10% and 90% points. Its count includes its share of the bonds, so a formally empty shell has one too.", "What a shell has below the lowest energy that is counted, as in the 2s bands of N, O and F, is left out, so its count can be short.", "Energies are from the valence-band top, and states are counted down to −12 eV. A shell may have gaps between its marks, so its centre is a mean and needn't be a level. Weight in a distant band can pull a mark far out, and the centre too.", "The shares of the highest filled and the lowest empty state are means over any states that are degenerate with them. Those within 0.3 eV can differ, since a flatter band nearby can outweigh that state.", "The remaining notes are on the crystal's structure and ground state.", "The gap in r²SCAN is typically 20 to 30% too narrow, by our tests."], "caution": "Some of these results are doubtful; see the notes after them.", "values": {"filled_shells": {"O 2p": {"electrons_per_atom": 5.0, "centre_eV": -2.53, "lower_mark_eV": -5.0, "upper_mark_eV": -0.8}}, "shares_within_0.3_eV_of_the_valence_band_top_percent": {"O 2p": 96, "the rest": 4}, "shares_within_0.3_eV_of_the_conduction_band_bottom_percent": {"O 2p": 1, "the rest": 99}, "shares_of_the_highest_filled_state_percent": {"O 2p": 98, "the rest": 2}, "shares_of_the_lowest_empty_state_percent": {"the rest": 100}}, "structure": {"cell": {"a": 3.796}, "sites": [["Be", "4a", 0, 0, 0], ["O", "4c", 0.25, 0.25, 0.25]], "relaxed_in": "r²SCAN", "starting_structure": "a calculated one from the Alexandria database"}, "ground_state": {"method": "r²SCAN", "program": "our DFT code", "energy_above_hull_meV_per_atom": 7, "magnetic_order": "none"}, "notes_on_the_results": {"notes": ["The rest of the states lies in shells that aren't named, such as most elements' outer s, or in no orbital, as between the atoms. At the conduction-band bottom it is so large that the named shells are a poor description.", "The remaining notes are on the crystal's structure and ground state.", "The crystal lies 7 meV per atom above another structure of this formula, a measured one (COD 9008861) in space group P6_3mc."]}, "run_times": {"this_property": ["Our DFT code, r²SCAN single point with density of states (2 atoms, 11×11×11 k-mesh, 25×25×25 k-mesh for the density of states): 3 s on 4 vCPUs (AMD EPYC)."]}}